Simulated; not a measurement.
{"formula": "HfZr3O8", "space_group": "I-42m", "property": "dielectric response", "method": {"name": "r²SCAN perturbation theory, at 0 K", "program": "dft", "known_error": "In our tests against measurements, in r²SCAN, electronic permittivities under 5, in transition metals' compounds, were typically 10% off (4 crystals), and static ones over 40 were from 6 to 130% too high, the largest worst (8, mostly measured at room temperature)."}, "notes": ["The indices and the reflectance, at normal incidence, hold well below the gap and above the vibrations, and the polarisability is by Clausius and Mossotti's relation. A single permittivity is a mean over directions, and the single index and the reflectance follow from the mean electronic permittivity. The principal indices are listed lowest first, and the birefringence is their spread.", "Tensors have x along a and y in the plane of a and b, and a Born tensor is that of the atom at its site's listed position, with a row for each direction of the field. An element's sites are numbered in the structure's order.", "The listed frequencies are harmonic, at Γ and transverse, with each degenerate set given once. Stability away from Γ wasn't calculated.", "The static permittivity is for a cell that keeps its shape, so it leaves out any part from a piezoelectric strain.", "The values leave out spin–orbit coupling.", "The remaining notes are on the crystal's structure and ground state.", "The gap in r²SCAN is typically 20 to 30% too narrow, by our tests."], "values": {"static_permittivity": 63.6, "electronic_permittivity": 4.99, "ionic_permittivity": 58.6, "refractive_index": 2.23, "principal_refractive_indices": [2.148, 2.274, 2.274], "birefringence": 0.126, "reflectance_below_the_gap": 0.145, "electronic_polarisability_Å3_per_formula_unit": 18.4, "static_permittivity_tensor": [[86.5, 0, 0], [0, 86.5, 0], [0, 0, 18.0]], "electronic_permittivity_tensor": [[5.17, 0, 0], [0, 5.17, 0], [0, 0, 4.61]], "born_charges_e": [{"site": "Hf", "mean": 5.34, "tensor": [[5.6, 0, 0], [0, 5.6, 0], [0, 0, 4.82]]}, {"site": "Zr1", "mean": 5.41, "tensor": [[5.64, 0, 0], [0, 5.64, 0], [0, 0, 4.95]]}, {"site": "Zr2", "mean": 5.42, "tensor": [[5.72, -0.04, 0], [0.04, 5.72, 0], [0, 0, 4.82]]}, {"site": "O1", "mean": -2.68, "tensor": [[-2.81, -0.76, 0.02], [-0.76, -2.81, 0.02], [0.03, 0.03, -2.42]]}, {"site": "O2", "mean": -2.71, "tensor": [[-2.85, 0.79, -0.02], [0.79, -2.85, -0.02], [0, 0, -2.43]]}], "infrared_active_frequencies_cm-1": [73, 90, 126, 219, 249, 275, 296, 333, 442, 446, 469, 482, 598, 610, 652], "permittivity_that_each_adds": [0.13, 47.3, 2.08, 0.07, 0.01, 0.03, 0.49, 3.81, 0.03, 4.63, 0.0, 0.03, 0.0, 0.0, 0.0], "other_optical_frequencies_cm-1": [102, 141, 157, 299, 303, 603, 650, 706, 708], "highest_polar_longitudinal_frequency_cm-1": 740}, "structure": {"cell": {"a": 5.084, "c": 10.444}, "sites": [["Hf", "2a", 0, 0, 0], ["Zr", "2b", 0, 0, 0.5], ["Zr", "4d", 0, 0.5, 0.25], ["O", "8i", 0.2487, 0.2487, 0.098], ["O", "8i", 0.2501, 0.2501, 0.8487]], "relaxed_in": "r²SCAN", "starting_structure": "an ordered model of a disordered alloy, made by putting other elements into a structure from the Materials Project or the Crystallography Open Database and relaxing it with the learned potential PET-OMat"}, "ground_state": {"method": "r²SCAN", "program": "dft", "energy_above_hull_meV_per_atom": 32, "magnetic_order": "none"}, "notes_on_the_results": {"notes": ["Of the 58.6 that the ions add to the mean permittivity, 47.3 comes from the vibration at 90 cm⁻¹ (kinetic energy 84% O and 12% Hf). The lowest vibration that adds 0.1 or more is at 73 cm⁻¹ (43% Hf, 35% Zr and 22% O), and adds 0.13. The polar vibrations' mean frequency, weighted by what each adds and taken over inverse squares, is 98 cm⁻¹.", "The lowest optical vibration's kinetic energy is 43% Hf, 35% Zr and 22% O, and the highest one's 100% O."]}, "run_times": {"this_property": ["r²SCAN DFPT Γ-point phonons, permittivity and Born charges with their ground state (12 atoms, 75 k-points, 75-point k-mesh for the density and further k-points of its own for the field's response): 21 s on 16 vCPUs (AMD EPYC)."]}}